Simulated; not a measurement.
{"formula": "HoAgZrS4", "space_group": "Imma", "property": "band gap", "method": {"name": "HSE06, without phonons or spin–orbit coupling", "program": "our DFT code", "known_error": "In our tests on nine compounds of Cu with an early transition metal, HSE06 was usually too wide, by 0.3 eV on average, and in two such oxides of Ag it was within 0.25."}, "notes": ["Real 4f levels can lie within the gap, and absorb light below it.", "The remaining notes are on the crystal's structure and ground state.", "Ho is calculated as trivalent, with its 4f electrons held in the core, so their moment and levels are left out. Its PAW file is pslibrary's, regenerated with an added f projector that was set by agreement with VASP."], "values": {"band_gap_eV": 1.43, "gap_type": "direct", "valence_top_at": "Γ", "conduction_bottom_at": "Γ", "least_direct_gap_eV": 1.43}, "structure": {"cell": {"a": 7.616, "b": 7.859, "c": 10.983}, "sites": [["Ag", "4e", 0, 0.25, 0.6276], ["Ho", "4a", 0, 0, 0], ["Zr", "4c", 0.25, 0.25, 0.25], ["S", "8h", 0, 0.0249, 0.2478], ["S", "8i", 0.2414, 0.25, 0.0173]], "relaxed_in": "r²SCAN", "starting_structure": "a calculated one from the Alexandria database"}, "ground_state": {"method": "r²SCAN", "program": "our DFT code", "energy_above_hull_meV_per_atom": 0, "band_gap_eV": 0.88, "magnetic_order_without_4f_moments": "none"}, "run_times": {"this_property": ["Our DFT code, HSE06 single point with band energies (14 atoms, 48 k-points, bands at 1 k-point): 2.5 min on 16 vCPUs (Intel Xeon)."]}}